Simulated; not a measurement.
{"formula": "CaFe2(PO4)2(OH)", "space_group": "Pbam", "property": "magnetic ordering temperature, exchange couplings and magnons", "method": {"name": "r²SCAN+U (U = 2.5 eV on Fe) fit to collinear orders' energies, with a classical Monte Carlo", "program": "The DFT code and UppASD 6.0.2", "known_error": "On oxides and fluorides with a U it was mostly too low, and came within a quarter of the measured ordering temperature for 7 of 9 in our first test but only 1 of 11 in a second, where it gave 0.1 to 2 times the measured one, and it was far too high for a ferromagnetic iodide."}, "notes": ["These values belong to the calculated collinear order, which may well not be the real one, and another order would have others.", "The couplings are from the energies of collinear orders, with the relaxed crystal held. 23 runs were made, in cells of up to 120 atoms. The k-meshes have 16 to 45 points.", "The Curie–Weiss temperature is much rougher than an ordering temperature, and can have the wrong sign where couplings compete.", "A coupling's neighbours are the number of such pairs that an atom of its first site has, on average.", "With a U the couplings and magnons may still be too strong. Classical spins order too low, which can hide that in the temperature.", "An element's sites are numbered as they come in the structure.", "The remaining notes are on the crystal's structure and ground state.", "In our tests on oxides, the gap in r²SCAN with a U missed measured ones by 0.5 eV on average, and was about as often too wide as too narrow.", "r²SCAN+U can choose the wrong magnetic order, or give one to a crystal that really has none."], "caution": "Some of these results are doubtful; see the notes after them.", "values": {"neel_temperature_K": 17, "mean_field_temperature_K": 121, "curie_weiss_temperature_K": -169, "model_keeps_the_order": null, "magnon_bandwidth_meV": null, "mean_spins_with_what_they_induce_μB": {"Fe1": 4.0, "Fe2": 5.0}, "chief_couplings": [{"pair": "Fe1–Fe1", "distance_Å": 3.05, "neighbours": 1, "spins": "parallel", "J_meV": -4.5}, {"pair": "Fe1–Fe1", "distance_Å": 3.37, "neighbours": 1, "spins": "opposed", "J_meV": 1.2}, {"pair": "Fe1–Fe1", "distance_Å": 7.22, "neighbours": 4, "spins": "half opposed", "J_meV": -0.09}, {"pair": "Fe2–Fe2", "distance_Å": 3.3, "neighbours": 1, "spins": "opposed", "J_meV": -2.8}, {"pair": "Fe2–Fe2", "distance_Å": 5.67, "neighbours": 2, "spins": "half opposed", "J_meV": -0.28}, {"pair": "Fe2–Fe2", "distance_Å": 6.37, "neighbours": 2, "spins": "half opposed", "J_meV": -2.4}, {"pair": "Fe2–Fe2", "distance_Å": 6.42, "neighbours": 2, "spins": "opposed", "J_meV": -4.7}, {"pair": "Fe1–Fe2", "distance_Å": 3.63, "neighbours": 2, "spins": "opposed", "J_meV": -13.9}, {"pair": "Fe1–Fe2", "distance_Å": 5.28, "neighbours": 2, "spins": "half opposed", "J_meV": -0.17}, {"pair": "Fe1–Fe2", "distance_Å": 5.9, "neighbours": 2, "spins": "parallel", "J_meV": -0.7}, {"pair": "Fe1–Fe2", "distance_Å": 6.39, "neighbours": 2, "spins": "half opposed", "J_meV": -1.4}]}, "structure": {"cell": {"a": 9.552, "b": 10.821, "c": 6.421}, "sites": [["Ca", "4g", 0.0768, 0.2645, 0], ["Fe", "4e", 0, 0, 0.2624], ["Fe", "4h", 0.1608, 0.4447, 0.5], ["H", "4h", 0.1758, 0.118, 0.5], ["P", "4g", 0.2048, 0.5222, 0], ["P", "4h", 0.0877, 0.7554, 0.5], ["O", "4g", 0.1322, 0.0349, 0], ["O", "4g", 0.1475, 0.6517, 0], ["O", "4h", 0.0502, 0.615, 0.5], ["O", "4h", 0.1606, 0.0285, 0.5], ["O", "4h", 0.2524, 0.2736, 0.5], ["O", "8i", 0.0229, 0.8139, 0.3041], ["O", "8i", 0.1584, 0.4411, 0.1873]], "relaxed_in": "r²SCAN+U (U = 2.5 eV on Fe)", "starting_structure": "a measured one from the Crystallography Open Database"}, "ground_state": {"method": "r²SCAN+U", "program": "dft", "energy_above_hull_meV_per_atom": 0, "magnetic_order": "antiferromagnetic"}, "notes_on_the_results": {"notes": ["They are fitted to E = −Σ J e·e over pairs of unit vectors, so a positive J favours parallel spins. There are 16 couplings, out to 7.2 Å, which take in those of longer bonds. Of the couplings, 5 are too small to tell from none, and taken as none. The fit misses the energies by 0.08 meV per spin, where those energies span 36 meV per spin.", "All of one atom's couplings add up to: Fe1 +20.7, Fe2 +38.7 meV. In such a sum each counts as positive where it favours this order. In the model, parallel spins lie 36 meV per spin above this order, with the structure held.", "Cooled in UppASD, the model ends in a spiral or canted state, 0.06 meV per spin below this order. That gain is 0.4% of the cooled state's energy. In that state the Fe1–Fe2 pairs at 6.39 Å that are parallel in this order have a mean cosine of −0.08, and the Fe1–Fe2 pairs at 6.39 Å that are opposed in this order have a mean cosine of −0.10. The gain is under twice what the fit misses its own energies by, so it doesn't show which state is really lower.", "In a classical Monte Carlo (UppASD) the cooled state orders at 17 K, against 121 K in mean field. That state isn't the collinear order that was calculated, but is nearly level with it and has no net moment either, so its temperatures are taken for the crystal's. In one direction its order has next to no stiffness, since its layers or chains are hardly coupled or since couplings cancel, and a lone layer or chain of such spins never quite orders. So the Monte Carlo's figure is only an estimate: the temperature at which the order spreads across the finite sample that was simulated, or across one of its layers. Whether and where the real crystal orders would depend on its anisotropy and on quantum fluctuations, which are left out.", "With the same couplings, quantum spins that all had one S would have mean-field and Curie–Weiss temperatures (S + 1)/S times as large as these classical ones. But the model's moments differ in size, and if the real spins do too, no such factor holds."]}, "run_times": {"this_property": ["r²SCAN+U single point, 23 runs (spin-polarised): from 38 s (60 atoms, 45 k-points) to 3.5 min (120 atoms, 3×3×3 k-mesh) on 16 vCPUs (AMD EPYC), summing to 32 min.", "UppASD, classical Heisenberg Monte Carlo temperature scan with the model's ground state (16 spins and 116 couplings per cell, supercells of some thousands of spins): 1.9 min on 16 vCPUs (AMD EPYC).", "Together these used 8.9 vCPU-hours."]}}